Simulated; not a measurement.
{"subject": "Diffusion of one W adatom on TiN(111), with a full layer of NH in the places of the next N", "series": ["Adatoms on TiN(111), with a full layer of NH in the places of the next N, in which the adatom changes"], "substrate": "The cell has Ti₄₈H₁₂N₄₈O₁₂ and one adatom, in 10.35 × 10.35 Å at 120°, and is 25.9 Å high. The slab was cut from the bulk crystal, with 7 atomic layers, of which 4 are Ti. The lowest 3 are held at the bulk's places. A held layer of O covers its back. Its lattice constants are r²SCAN+rVV10's. The full, ordered layer is an idealised ending. The clean slab was relaxed in each semilocal method, also from one random shake, which found nothing lower by over 0.02 eV.", "method": {"r²SCAN+rVV10": "Plane-wave PAW in the DFT code, with a cutoff of 570 eV (the middle of a smooth one), 3 × 3 k-points centred on Γ, Gaussian smearing of 0.15 eV extrapolated to zero, and a dipole correction. Spin is collinear, with a free moment. Each site and saddle is converged to 0.03 eV/Å on DFT's own forces, and each saddle's DFT curvature along its path is negative or nearly zero, unless a doubt says otherwise. Forces had an SCF tolerance of 1e-6 eV an atom, which is looser than the default. Each energy had the default, and the program's search for lower electronic states.", "rev-vdW-DF2": "Converged in the same way in the same cell, with a cutoff of 510 eV. Its points began at r²SCAN+rVV10's, and it had no search of its own for other sites or paths.", "RPBE": "Converged in the same way in the same cell, with a cutoff of 510 eV. Its points began at r²SCAN+rVV10's, and it had no search of its own for other sites or paths.", "search": "The learned potential PET-MAD-S v1.6.0, corrected to this case's 71 r²SCAN+rVV10 points, proposed the structures. From 6 unlike places it found 8 sites and traced 48 paths between sites. Exchange with the surface's atoms isn't covered. Every energy here is DFT's, but which sites a saddle joins, and the stability of each point in other directions, rest on that corrected potential. Two uncorrected potentials also relaxed starts on and between the surface's caps, and gave no new low site.", "left_out": "The energies have no zero-point or thermal part, and no spin–orbit coupling. The cell is neutral, and the surface has no defects but those named."}, "known_errors": ["Against 87 measured barriers on flat faces, mostly of metals, r²SCAN+rVV10's median error is 26% (0.08 eV), more often too high than too low, which misses our mark of 20%. Between cases that share an adatom or a substrate and differ by over 0.1 eV, it has the right order in 169 of 186 pairs, with a mean error of 47% of the mean difference. The measurements have errors too, and those of different laboratories sometimes differ severalfold. Only 9 of them aren't on metals (Ge(001), Si(001), TiO2(110), graphene), and there the median error is 31% (0.09 eV), or 26% in PBEsol.", "Against 26 measured adsorption energies of metal atoms, nearly all on metals, r²SCAN+rVV10's median error is 26% (0.53 eV; always guessing the measured median gives 15%), and it binds too strongly in 21. That misses our mark of 10%.", "A harder search from other starts, begun on another potential, was made for 19 random cases of this sort (4 slower ones, on the less symmetric faces above all, had not ended, and may do worse). It changed 1 of 18 barriers by over 0.03 eV (+0.12 eV), and 3 more had a value in only one of the searches. Rearranged structures are only met by chance, and it met one over 0.1 eV below the usual search's lowest in 4 of those cases. In one its lowest site was 0.1 eV (3%) lower.", "Thicker or wider slabs of this sort weren't tried with an adatom."], "meanings": "An adsorption energy is from the clean slab and the free atom, and is negative where the atom binds. A barrier for hopping is the highest saddle on the lowest route that was found from the adatom's lowest site to a copy of it, less that site's energy. A structure counts as rearranged, and not as a site, if an atom of the slab has left its place, or if the adatom lies over 2 Å below where it would touch the slab from above (by covalent radii). Hydrogen isn't counted in that height, and at a site the hydrogens may have turned, and one may have left its atom, by up to 4.2 Å.", "doubts": ["Some of these results are doubtful; see the notes after them."], "energies_eV": {"barrier for hopping, in the easiest direction": {"r²SCAN+rVV10": 1.833, "rev-vdW-DF2": 1.705, "RPBE": 1.803}, "adsorption energy": {"r²SCAN+rVV10": -5.71, "rev-vdW-DF2": -6.507, "RPBE": -5.339}, "adsorption energy in the rearranged structure": {"r²SCAN+rVV10": -6.956}}, "agreement_between_methods": ["The barrier for hopping spans 0.128 eV among these 3 methods, or 7% of their mean size.", "The adsorption energy spans 1.168 eV among these 3 methods, or 20% of their mean size.", "They agree on the sign of each energy that more than one of them gives."], "routes_in_r²SCAN+rVV10": {"barrier for hopping, in the easiest direction": "Routes of this height span the whole plane. On the corrected potential one of them has 5 moves, of 0.2, 0.2, 1.4, 0.3 and 1.4 Å, and advances by (-2.6, -1.5) Å. A move of under 0.3 Å is the surface's own rearrangement, such as a dimer's flip. At its highest saddle it is mostly the surface's atoms that move."}, "sites_and_saddles_in_r²SCAN+rVV10": {"lowest site": {"nearest_neighbours_A": "1 H at 1.78, 1 N at 1.85, 1 N at 1.97, 1 N at 1.99, 1 H at 2.57, 1 H at 2.59, 1 Ti at 2.59, 1 Ti at 2.71, 1 Ti at 2.79", "height_over_the_clean_slab's_outermost_atom_A": -0.03, "most_displaced_atom_of_the_slab": "H, by 2.43 Å, with its neighbours 1 W at 1.78 Å", "adatom's_Bader_charge_e": 1.65, "adatom's_Hirshfeld_moment_muB": 0.0, "change_in_the_work_function_eV": 0.56, "atoms_around_the_adatom_A": "W 0.00 0.00 0.00; H 0.07 0.79 1.59; N -1.65 -0.09 -0.84; N 0.94 -1.55 -0.77; N 1.04 1.51 -0.76; H 1.12 -2.31 -0.11; H 1.41 2.17 -0.07; Ti -0.73 1.43 -2.03; Ti 1.84 -0.04 -1.99; Ti -0.79 -1.61 -2.14; N 0.14 -0.05 -3.30; H -1.57 2.95 0.04; H -1.64 -3.06 0.03; N -1.60 2.95 -0.98; N -1.60 -3.06 -0.99; H 3.63 -0.03 0.04; N 3.59 -0.05 -0.97; Ti -3.25 -0.06 -2.00; Ti 1.85 2.92 -2.06; Ti 1.87 -3.05 -2.09"}, "saddle of the hop": {"energy_over_the_lowest_site_eV": 1.833, "nearest_neighbours_A": "1 H at 1.91, 1 N at 1.92, 2 N at 1.94, 2 H at 2.56, 2 Ti at 2.60, 1 Ti at 2.83", "height_over_the_clean_slab's_outermost_atom_A": -0.08, "most_displaced_atom_of_the_slab": "H, by 0.80 Å", "adatom's_Bader_charge_e": 1.19, "adatom's_Hirshfeld_moment_muB": 0.0, "change_in_the_work_function_eV": 0.43, "adatom's_rough_share_of_the_motion_along_the_path": 0.07, "atoms_around_the_adatom_A": "W 0.00 0.00 0.00; H -1.84 0.00 0.51; N -1.77 0.00 -0.73; N 1.03 -1.49 -0.69; N 1.03 1.49 -0.69; H 1.61 -1.99 0.00; H 1.61 1.99 0.00; Ti -0.77 -1.49 -1.98; Ti -0.77 1.49 -1.98; Ti 1.92 0.00 -2.08; N 0.13 0.00 -3.25; H -1.64 -3.04 0.09; H -1.64 3.04 0.09; N -1.61 -2.99 -0.92; N -1.61 2.99 -0.92; H 3.62 0.00 0.09; N 3.58 0.00 -0.93; Ti -3.26 0.00 -1.96; Ti 1.85 -3.02 -2.04; Ti 1.85 3.02 -2.04"}, "other site 1": {"energy_over_the_lowest_site_eV": 1.253, "nearest_neighbours_A": "1 H at 1.75, 1 N at 1.81, 1 N at 1.94, 1 N at 2.03, 1 Ti at 2.42", "height_over_the_clean_slab's_outermost_atom_A": 0.08, "most_displaced_atom_of_the_slab": "H, by 2.49 Å, with its neighbours 1 W at 1.75 Å", "adatom's_Bader_charge_e": 1.83, "adatom's_Hirshfeld_moment_muB": 0.0, "change_in_the_work_function_eV": 0.54, "atoms_around_the_adatom_A": "W 0.00 0.00 0.00; H -0.80 -0.75 1.37; N -0.89 1.28 -0.91; N 1.79 -0.15 -0.74; N -0.83 -1.61 -0.91; Ti -0.08 -0.27 -2.41; H 2.54 -0.41 -0.09; H -1.33 -2.22 -0.26; H 1.72 2.79 -0.07; H -3.39 -0.22 -0.08; N 1.71 2.79 -1.08; Ti -0.01 2.80 -2.16; H 1.69 -3.20 -0.08; Ti 2.60 1.31 -2.16; N -3.46 -0.21 -1.09; Ti -2.64 1.31 -2.15; N 0.84 1.26 -3.39; N 1.71 -3.19 -1.09; Ti 2.62 -1.75 -2.19; Ti -2.65 -1.71 -2.20; N -1.76 -0.21 -3.43; Ti 0.01 -3.23 -2.19; N 0.86 -1.72 -3.42"}, "rearranged structure": {"energy_over_the_lowest_site_eV": -1.246, "nearest_neighbours_A": "1 H at 1.75, 1 H at 1.77, 2 N at 1.86, 1 N at 2.04, 1 H at 2.60, 1 Ti at 2.77, 2 Ti at 2.85", "height_over_the_clean_slab's_outermost_atom_A": 0.04, "most_displaced_atom_of_the_slab": "H, by 2.72 Å, with its neighbours 1 W at 1.77 Å", "adatom's_Bader_charge_e": 2.1, "adatom's_Hirshfeld_moment_muB": 0.0, "change_in_the_work_function_eV": 1.22, "atoms_around_the_adatom_A": "W 0.00 0.00 0.00; H -0.53 0.93 1.38; H 0.50 -0.88 1.45; N -1.61 -0.10 -0.92; N 0.90 1.34 -0.92; N 0.92 -1.59 -0.89; H 1.29 -2.24 -0.19; Ti -0.82 1.42 -2.24; Ti 1.85 -0.15 -2.17; Ti -0.79 -1.68 -2.17; H -1.58 2.73 -0.07; N 0.10 -0.16 -3.38; N -1.66 2.87 -1.08; H -1.60 -3.11 -0.04; H 3.50 -0.17 -0.04; N -1.64 -3.15 -1.05; N 3.55 -0.16 -1.05; Ti -3.27 -0.16 -2.07; Ti 1.77 2.75 -2.07"}}, "clean_surface": {"work_function_eV": {"r²SCAN+rVV10": 2.51, "rev-vdW-DF2": 2.86, "RPBE": 2.53}, "top_layer's_d_band_centre_from_the_Fermi_level_eV": {"r²SCAN+rVV10": {"Ti": 1.07}}}, "free_atom": {"moment_muB": {"r²SCAN+rVV10": 6.0, "rev-vdW-DF2": 6.0, "RPBE": 6.0}, "note": "Each is that method's lowest state, while the real atom has 4 unpaired electrons (by ASE's table)."}, "notes_on_the_results": {"doubts": ["The search met a structure in which the atom has gone beneath the surface, or displaced or reacted with its atoms, and which is 1.25 eV lower in r²SCAN+rVV10. So any barriers are those of a metastable adatom, and the barrier to that structure, which wasn't calculated, may be lower.", "In r²SCAN+rVV10 a path between sites that is lower than the hop leads down into a rearranged structure, on the corrected potential. It wasn't counted as a hop, so the atom may well sink or react before it hops, and no rates are given.", "At the lowest site one N–H bond has gone from 1.01 to 3.10 Å, with that H 1.78 Å from the adatom. So the adsorption energy includes a partial or whole reaction with the surface, and a hop may break and remake such bonds. Routes on which the atom carries that H away weren't counted, and may be far easier."]}, "run_times": ["r²SCAN+rVV10 relaxation of a clean slab (120 atoms): 717 s on 16 vCPUs (AMD EPYC).", "search for sites and paths on the learned potential PET-MAD-S v1.6.0 (121 atoms): 1,624 s on 8 vCPUs (AMD EPYC).", "r²SCAN+rVV10 single points that steer the search in the DFT code, 12 runs (121 atoms): 277 to 882 s each on 16 vCPUs (AMD EPYC, AMD EPYC 9755, Intel Xeon, Intel Xeon 6975P-C).", "search for sites and paths on the learned potential PET-MAD-S v1.6.0, corrected to the DFT points so far, 2 runs (121 atoms): 3,894 to 13,822 s each on 8 vCPUs (AMD EPYC).", "r²SCAN+rVV10 points that settle a minimum, and its search for lower states, in the DFT code, 3 runs (121 atoms): 1,030 to 2,804 s each on 16 vCPUs (AMD EPYC, AMD EPYC 9755, Intel Xeon).", "r²SCAN+rVV10 points that settle a saddle, and its search for lower states, in the DFT code, 7 runs (121 atoms): 580 to 5,678 s each on 16 vCPUs (AMD EPYC, Intel Xeon).", "search for sites and paths on the learned potential PET-MAD-S v1.6.0, corrected to the DFT points so far, 5 runs (121 atoms): 1,521 to 2,816 s each on 16 vCPUs (AMD EPYC, Intel Xeon).", "search for sites between the caps, on the learned potential PET-MAD-S v1.6.0 (121 atoms): 105 s on 16 vCPUs (AMD EPYC).", "search for sites between the caps, on the learned potential PET-OMAD-S v1.0.0 (121 atoms): 92 s on 16 vCPUs (AMD EPYC).", "r²SCAN+rVV10 single point of a clean slab, with the search for lower states, in the DFT code (120 atoms): 526 s on 16 vCPUs (AMD EPYC).", "r²SCAN+rVV10 states of a free atom in the DFT code (1 atoms): 43 s on 8 vCPUs (AMD EPYC).", "rev-vdW-DF2 relaxation of a clean slab, 2 runs (120 atoms): 29 to 290 s each on 16 vCPUs (AMD EPYC).", "rev-vdW-DF2 single point of a clean slab, with the search for lower states, in the DFT code (120 atoms): 359 s on 16 vCPUs (AMD EPYC).", "rev-vdW-DF2 states of a free atom in the DFT code (1 atoms): 27 s on 8 vCPUs (AMD EPYC).", "rev-vdW-DF2 points that settle a minimum, and its search for lower states, in the DFT code (121 atoms): 568 s on 16 vCPUs (AMD EPYC).", "rev-vdW-DF2 points that settle a saddle, and its search for lower states, in the DFT code (121 atoms): 709 s on 16 vCPUs (AMD EPYC).", "RPBE relaxation of a clean slab, 2 runs (120 atoms): 26 to 281 s each on 16 vCPUs (AMD EPYC).", "RPBE single point of a clean slab, with the search for lower states, in the DFT code (120 atoms): 257 s on 16 vCPUs (AMD EPYC).", "RPBE states of a free atom in the DFT code (1 atoms): 16 s on 8 vCPUs (AMD EPYC).", "RPBE points that settle a minimum, and its search for lower states, in the DFT code (121 atoms): 1,855 s on 16 vCPUs (Intel Xeon).", "RPBE points that settle a saddle, and its search for lower states, in the DFT code (121 atoms): 641 s on 16 vCPUs (AMD EPYC)."]}